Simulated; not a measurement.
{"formula": "Ni2Bi3", "space_group": "R-3c", "property": "optical response and colour of a metal", "method": {"name": "r²SCAN", "program": "dft", "known_error": "In our tests on 21 metals, its reflectance near 633 nm missed the measured one by 4 percentage points in the median, but by 19 to 28 in copper, TiN and AuAl₂, and in an earlier test by 38 in VN."}, "notes": ["The spectrum is that of independent particles, without local fields or spin–orbit coupling. The free electrons' damping isn't calculated, but taken as 0.1 eV. The transitions between bands are smeared by 0.1 eV, and their lifetimes, which would smooth peaks and dips, are left out.", "A reflectance is a flat surface's at normal incidence, and the colour is that of its mirror reflection in daylight. They and ε are means over polarisations. The film is free-standing and has that mean ε, and the sunlight is AM1.5G. The sphere is far smaller than the wavelength, and a value for a range is a mean over photon energy. The dip is the lowest clear local minimum from 390 to 750 nm, and its place is only rough.", "The lowest plasmon is taken as the first energy at which ε₁ rises through zero with an ε₂ under 2, or under 5 if that zero is sharp. The strongest peak of energy loss can lie far higher. Over 8 eV ε₁ often grazes zero, so the plasmon can be many eV wide, and another zero could have counted. Its energy hasn't been tested against measurement."], "structure": {"cell": {"a": 6.86, "c": 16.314}, "sites": [["Ni", "12c", 0, 0, 0.1677], ["Bi", "18e", 0.3416, 0, 0.25]], "relaxed_in": "r²SCAN", "starting_structure": "a calculated one from the Alexandria database"}, "values": {"unscreened_plasma_energy_of_free_electrons_eV": 4.15, "polarisation_of_plasmon_and_onset": "none, as they are those of the mean ε", "lowest_plasmon_eV": 15.79, "interband_onset_eV": null, "reflectance_percent": {"450 nm": 64, "550 nm": 61, "633 nm": 63, "650 nm": 64}, "permittivity_at_633_nm": {"ε1": -8.1, "ε2": 23}, "dip_in_reflectance": {"wavelength_nm": 570, "reflectance_percent": 60}, "interband_ε2": {"0.5 eV": 126, "0.75 eV": 101, "1 eV": 66, "1.25 eV": 43, "1.5 eV": 26, "2 eV": 22, "3 eV": 16, "5 eV": 5.9}, "plasmonic_quality_−ε1/ε2_at_633_nm": 0.36, "colour_CIELAB": {"L*": 83, "a*": 1, "b*": -2, "C*": 2}, "sunlight_absorbed_by_an_opaque_piece_percent": 31, "daylight_through_a_10_nm_film_percent": 18, "width_of_hyperbolic_range_eV": 0.0, "absorption_of_a_small_sphere_in_water_um2_per_um3": {"400 to 700 nm": 12, "700 to 1350 nm": 3.5}, "mean_interband_ε2_from_800_to_2500_nm": 71}, "ground_state": {"method": "r²SCAN", "program": "dft", "energy_above_hull_meV_per_atom": 34, "magnetic_order": "none"}, "notes_on_the_results": {"notes": ["The free electrons' plasma energy is 4.15 eV (4.1 across c and 4.2 along c). With the transitions between bands, the lowest plasmon lies at 15.79 eV, where the mean ε₁ rises through zero and ε₂, with the free electrons' part, is 0.67.", "The mean ε₂ of the transitions between bands is already over 1 at 0.3 eV, the lowest energy that is looked at, so no onset is given. A clear window, in which it stays under 1 just above the plasmon, is looked for only where the plasmon lies under 5 eV.", "At 633 nm, depending on the polarisation, it reflects 65% across c and 58% along c, a contrast of 7 points.", "The absorption of a small sphere of it in water has no strong, clear peak between 0.5 and 5 eV, but rises to 88 μm² per μm³ by 5 eV. The sphere's plasmon needs ε₁ near −3.5 and a small ε₂.", "From 0.42 eV to 0.55 eV, ε₁ is negative for one polarisation and positive for another. But to count as hyperbolic it has to be larger in size than ε₂ in both, and no such range is 0.05 eV wide. Within that stretch it comes nearest at 0.48 eV, where ε is 14 + 154i across c and −39 + 105i along c."]}, "run_times": {"this_property": ["r²SCAN single point with independent-particle optics (10 atoms, 7×7×7 k-mesh, 166 bands, k·p interpolation between the k-points): 1.9 min on 4 vCPUs (AMD EPYC)."]}}